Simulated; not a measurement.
{"property": "hyperfine couplings of a paramagnetic defect, as ESR and ENDOR would see them", "host": "α-Al₂O₃", "formula": "Al2O3", "defect": "F on a site of O next to an interstitial H", "symbol": "F_O–H_i", "charge": 1, "spin_S": "1/2", "method": "Every coupling is calculated by DFT, and not measured, in the plane-wave PAW program VASP 6.6.1 (a patched build), with the tensors as in Szász, Hornos, Marsman and Gali (Phys. Rev. B 88, 075202). Each is under its method's name: the screened hybrid HSE06; DD-PBE0, an unscreened hybrid with a share of 1/ε∞ = 0.322 of exact exchange (with ε∞ from r²SCAN in our DFT code); the meta-GGA r²SCAN; or the GGA PBEsol. With less exact exchange a trapped carrier tends to spread further. The cell has 190 sites, on r²SCAN's lattice from our DFT code, with the Γ point alone, a cutoff of 400 eV and the PAW files Al_GW, F, H and O. The starting structure and the spin came from an earlier search over sites, shapes and spins, in r²SCAN and HSE06 in our DFT code. HSE06 relaxed it at that spin, aiming at forces under 0.05 eV/Å. Each method was then made self-consistent at that one structure and spin, from HSE06's orbitals. The contact term includes VASP's perturbative term for the core's polarisation at F and O, which VASP finds with a GGA's potential in every method. It leaves out the frozen core's polarisation at Al. The calculation is scalar-relativistic, with no spin–orbit coupling, and so has no g shift and no orbital term. It has no vibrations either. Nuclear spins, moments and abundances are from EasySpin's table, after Stone (IAEA INDC(NDS)-0658 and 0650).", "lab_check": "For nuclei other than transition-metal guests' own, the method passed its check against 73 measured couplings of 45 centres: HSE06's median error in a coupling's size was 7%, with 65 within 30%. DD-PBE0's was 7%, r²SCAN's 10% and PBEsol's 19%. HSE06's median error in 16 measured quadrupole couplings' sizes was 8%, and 58 of 71 centres had the point group of their source's model. Signs weren't checked, and many of the measured values were read from abstracts or from others' tables. Another 8 measured centres have no finished calculation.", "known_error": "In tests in HSE06 on a few centres, the largest coupling of the atom with the most spin changed by up to 7% in a cell twice as large (5 centres, in SiC, AlN, Si₃N₄ and HfO₂), by up to 3% with a higher cutoff and finer grids (9 centres), and by under 1% when relaxed further (10). In the first two of those tests, weaker couplings changed by up to 11% and 6%. All of those were at the Γ point. For five more centres in smaller cells of InGaZnO₄, In₂O₃ and ZnO, three of them at a mean-value point, the higher cutoff and finer grids changed none by over 4%. In narrower gaps the spin reaches further, and the errors are larger: for Se⁺ in Si, in PBEsol, 512 sites on a mesh changed the nearest Si's coupling by about 20%, and a weaker one by over a factor of two. Each PAW file was tested on a few small radicals or free ions, against all-electron X2C in PySCF in the same functional, with the coupling's operator by our own code. Each isotope below has VASP's error in a for the worst test with s-like spin, and for the worst with pure p or d spin, whose a comes from polarisation alone, where there was such a test. Those errors are percentages of the all-electron HSE06 value, and a positive one lies on the side away from zero. With p or d spin, much of r²SCAN's and PBEsol's difference from HSE06 in a is this error in the core's treatment, so b and the atoms' spins compare the functionals more fairly. The field gradients weren't tested in that way. Quadrupole couplings of B, Zn, Ga, Ge and In may be somewhat off. Searching 61 defects again, with three times the random moves, found a lower state at 7 of their 183 stable charges (4%).", "definitions": "Couplings are for H = S·A·I, with the state's whole spin S, and include the sign of the isotope's magnetic moment. The isotropic part a is the contact term. The axial part b is half of the dipolar principal value of largest size, so an axial tensor has a + 2b along its axis and a − b across it. At g = 2, 28.0 MHz splits a line by 1 mT. Vzz is the electric field gradient's principal value of largest size, and η is |Vxx − Vyy|/|Vzz|. In the methods other than HSE06, b and Vzz are from the principal values whose axes lie nearest to HSE06's. An atom's spin is the net spin, in electrons, of all the space that is nearer to it than to any other atom, so a vacancy's is shared among its neighbours. The parts by angular momentum are those within its PAW sphere, which misses much of a diffuse orbital and can take in some of a neighbour's. Places are in Å from the defect's middle. They and the axes are in the Cartesian frame of the primitive cell below. A small v is a vacancy.", "notes": ["In the search this charge was never the lowest, at any Fermi level in the gap, so it would be seen only out of equilibrium, as after light or irradiation.", "The quadrupole coupling of Al may be somewhat too small, through its PAW file."], "structure_in_HSE06": {"in_words": "One F lies on a 4-fold site of O, with 4 Al at 1.93 to 2.20 Å, 1 H at 2.01 Å and 1 O at 2.50 Å. One H lies between the sites, with 2 Al at 1.93 to 2.02 Å, 5 O at 1.99 to 2.06 Å and 1 F at 2.01 Å. Those two atoms are 2.01 Å apart.", "atoms_as_element_x_y_z_spin": ["F -0.42 0.74 0.54 0.03", "H 0.42 -0.74 -0.54 0.66", "Al 0.50 2.11 -0.46 0.00", "Al 0.51 -0.85 1.39 0.01", "O -0.32 -2.27 0.51 0.07", "O 2.13 -0.65 0.50 0.07", "Al 0.43 -0.74 -2.56 0.00", "O -1.25 -0.82 -1.70 0.05", "O 1.36 -2.14 -1.71 0.04", "O 1.17 0.78 -1.71 0.05", "Al -2.03 0.63 1.86 0.00", "Al -2.05 0.65 -0.94 0.00", "O -2.65 1.87 0.46 0.00", "O -2.63 -0.59 0.47 0.00"]}, "spin_on_all_atoms_by_element": {"HSE06": {"Al": 0.01, "F": 0.03, "H": 0.66, "O": 0.29}, "DD-PBE0": {"Al": 0.01, "F": 0.03, "H": 0.67, "O": 0.28}, "r²SCAN": {"Al": 0.01, "F": 0.03, "H": 0.66, "O": 0.3}, "PBEsol": {"Al": 0.03, "F": 0.03, "H": 0.61, "O": 0.32}}, "isotopes": {"¹H": {"I": "1/2", "γ/2π_MHz/T": 42.577, "natural_abundance_percent": 99.9885, "tests_on_radicals": {"with s-like spin": {"all_electron_a_in_HSE06_MHz": 1440, "VASP's_error_percent": {"HSE06": 0, "r²SCAN": 1, "PBEsol": 0}}}}, "¹⁹F": {"I": "1/2", "γ/2π_MHz/T": 40.078, "natural_abundance_percent": 100.0, "tests_on_radicals": {"with s-like spin": {"all_electron_a_in_HSE06_MHz": 999, "VASP's_error_percent": {"HSE06": -1, "r²SCAN": 7, "PBEsol": 0}}, "with pure p spin": {"all_electron_a_in_HSE06_MHz": 153, "VASP's_error_percent": {"HSE06": 32, "r²SCAN": 205, "PBEsol": 59}}, "VASP's_error_in_b_in_HSE06_percent": 1}}, "¹⁷O": {"I": "5/2", "γ/2π_MHz/T": -5.774, "Q_barn": -0.0256, "natural_abundance_percent": 0.038, "tests_on_radicals": {"with s-like spin": {"all_electron_a_in_HSE06_MHz": -275, "VASP's_error_percent": {"HSE06": 3, "r²SCAN": 15, "PBEsol": 6}}, "with pure p spin": {"all_electron_a_in_HSE06_MHz": -58.8, "VASP's_error_percent": {"HSE06": 5, "r²SCAN": 69, "PBEsol": 19}}, "VASP's_error_in_b_in_HSE06_percent": 2}}, "²⁷Al": {"I": "5/2", "γ/2π_MHz/T": 11.103, "Q_barn": 0.1466, "natural_abundance_percent": 100.0, "tests_on_radicals": {"with s-like spin": {"all_electron_a_in_HSE06_MHz": 640, "VASP's_error_percent": {"HSE06": -1, "r²SCAN": -5, "PBEsol": 0}}, "with pure p spin": {"all_electron_a_in_HSE06_MHz": -118, "VASP's_error_percent": {"HSE06": 4, "r²SCAN": 11, "PBEsol": -4}}, "VASP's_error_in_b_in_HSE06_percent": 0}}}, "about_the_shells": "No symmetry was imposed on the runs. The approximate point group has those of the crystal's operations that keep the nearby atoms within 0.07 Å (0.2 Å in a flexible network, if its bonds match), and the main spins and their couplings within 15%, in HSE06 or on a mesh if one was run. Spins and tensors are averaged over it, since the supercell and its k-point often have less symmetry than the defect. Where they split like nuclei by more than that, the group found is too low. A shell is the nuclei of one element that lie about as far from the defect's middle and whose principal values match within about 5% of the largest, by symmetry or by chance. Its values are their mean, and its place, neighbours and axis are those of one of them. Only the defect's own atoms, those with the most spin and the most strongly coupled are given, and none that lies nearly as close to the defect's image in the next cell. The values are for one frozen structure, whose spin can be gathered on fewer atoms than ESR finds. A real centre that hops or tunnels between like distortions shows their average, and one on another of the host's sites may differ.", "approximate_point_group": "C1", "shells": [{"nucleus": "¹H", "count": 1, "role": "the defect's own and the one with the most spin in HSE06", "place_Å": "0.42 -0.74 -0.54", "neighbours": "2 Al at 1.93 to 2.02 Å, 5 O at 1.99 to 2.06 Å and 1 F at 2.01 Å", "spin_on_each_atom": {"HSE06": 0.663, "DD-PBE0": 0.671, "r²SCAN": 0.657, "PBEsol": 0.611}, "spin_in_its_sphere_in_HSE06": {"s": 0.365, "p": 0.001}, "isotropic_a_MHz": {"HSE06": 1401, "DD-PBE0": 1421, "r²SCAN": 1426, "PBEsol": 1257}, "axial_b_MHz": {"HSE06": 8.13, "DD-PBE0": 8.16, "r²SCAN": 8.35, "PBEsol": 7.99}, "principal_values_in_HSE06_MHz": [1417, 1394, 1391], "axis_of_b_in_HSE06": "-0.09 0.11 0.99"}, {"nucleus": "¹⁹F", "count": 1, "role": "the defect's own", "place_Å": "-0.42 0.74 0.54", "from_the_nearest_atom_with_the_most_spin_Å": 2.01, "neighbours": "4 Al at 1.93 to 2.20 Å and 1 H at 2.01 Å", "spin_on_each_atom": {"HSE06": 0.031, "DD-PBE0": 0.031, "r²SCAN": 0.031, "PBEsol": 0.034}, "spin_in_its_sphere_in_HSE06": {"s": 0.003, "p": 0.023}, "isotropic_a_MHz": {"HSE06": 311, "DD-PBE0": 314, "r²SCAN": 318, "PBEsol": 327}, "core's_part_of_a_in_HSE06_MHz": -34.7, "axial_b_MHz": {"HSE06": 59.9, "DD-PBE0": 60.2, "r²SCAN": 60.1, "PBEsol": 60.3}, "principal_values_in_HSE06_MHz": [431, 251, 251], "axis_of_b_in_HSE06": "-0.41 0.80 0.43"}, {"nucleus": "¹⁷O", "count": 1, "place_Å": "-0.32 -2.27 0.51", "from_the_nearest_atom_with_the_most_spin_Å": 1.99, "neighbours": "4 Al at 1.86 to 1.99 Å and 1 H at 1.99 Å", "spin_on_each_atom": {"HSE06": 0.07, "DD-PBE0": 0.069, "r²SCAN": 0.072, "PBEsol": 0.075}, "spin_in_its_sphere_in_HSE06": {"s": 0.006, "p": 0.058}, "isotropic_a_MHz": {"HSE06": -52.5, "DD-PBE0": -53.9, "r²SCAN": -55.9, "PBEsol": -49.3}, "core's_part_of_a_in_HSE06_MHz": 9.63, "axial_b_MHz": {"HSE06": -12.7, "DD-PBE0": -12.7, "r²SCAN": -13.2, "PBEsol": -12.9}, "principal_values_in_HSE06_MHz": [-78.0, -39.8, -39.8], "axis_of_b_in_HSE06": "0.40 0.82 -0.42", "quadrupole_coupling_eQVzz/h_MHz": {"HSE06": 2.36, "DD-PBE0": 2.38, "r²SCAN": 2.26, "PBEsol": 2.15}, "η_in_HSE06": 0.56}, {"nucleus": "¹⁷O", "count": 1, "place_Å": "2.13 -0.65 0.50", "from_the_nearest_atom_with_the_most_spin_Å": 2.0, "neighbours": "4 Al at 1.86 to 2.00 Å and 1 H at 2.00 Å", "spin_on_each_atom": {"HSE06": 0.067, "DD-PBE0": 0.066, "r²SCAN": 0.069, "PBEsol": 0.072}, "spin_in_its_sphere_in_HSE06": {"s": 0.006, "p": 0.055}, "isotropic_a_MHz": {"HSE06": -48.3, "DD-PBE0": -49.7, "r²SCAN": -51.5, "PBEsol": -45.0}, "core's_part_of_a_in_HSE06_MHz": 9.23, "axial_b_MHz": {"HSE06": -12.2, "DD-PBE0": -12.1, "r²SCAN": -12.7, "PBEsol": -12.4}, "principal_values_in_HSE06_MHz": [-72.7, -36.2, -36.1], "axis_of_b_in_HSE06": "0.91 -0.03 0.42", "quadrupole_coupling_eQVzz/h_MHz": {"HSE06": 2.24, "DD-PBE0": 2.27, "r²SCAN": 2.13, "PBEsol": 2.03}, "η_in_HSE06": 0.49}, {"nucleus": "¹⁷O", "count": 1, "place_Å": "-1.25 -0.82 -1.70", "from_the_nearest_atom_with_the_most_spin_Å": 2.04, "neighbours": "4 Al at 1.84 to 1.99 Å and 1 H at 2.04 Å", "spin_on_each_atom": {"HSE06": 0.052, "DD-PBE0": 0.051, "r²SCAN": 0.053, "PBEsol": 0.056}, "spin_in_its_sphere_in_HSE06": {"s": 0.005, "p": 0.042}, "isotropic_a_MHz": {"HSE06": -41.4, "DD-PBE0": -42.4, "r²SCAN": -44.2, "PBEsol": -39.7}, "core's_part_of_a_in_HSE06_MHz": 6.98, "axial_b_MHz": {"HSE06": -9.46, "DD-PBE0": -9.43, "r²SCAN": -9.81, "PBEsol": -9.63}, "principal_values_in_HSE06_MHz": [-60.3, -32.0, -31.9], "axis_of_b_in_HSE06": "0.83 0.05 0.55", "quadrupole_coupling_eQVzz/h_MHz": {"HSE06": 2.11, "DD-PBE0": 2.13, "r²SCAN": 2.02, "PBEsol": 1.92}, "η_in_HSE06": 0.66}, {"nucleus": "¹⁷O", "count": 1, "place_Å": "1.17 0.78 -1.71", "from_the_nearest_atom_with_the_most_spin_Å": 2.06, "neighbours": "4 Al at 1.87 to 1.97 Å and 1 H at 2.06 Å", "spin_on_each_atom": {"HSE06": 0.047, "DD-PBE0": 0.046, "r²SCAN": 0.048, "PBEsol": 0.051}, "spin_in_its_sphere_in_HSE06": {"s": 0.004, "p": 0.039}, "isotropic_a_MHz": {"HSE06": -35.4, "DD-PBE0": -36.3, "r²SCAN": -37.9, "PBEsol": -33.5}, "core's_part_of_a_in_HSE06_MHz": 6.4, "axial_b_MHz": {"HSE06": -8.67, "DD-PBE0": -8.63, "r²SCAN": -8.99, "PBEsol": -8.86}, "principal_values_in_HSE06_MHz": [-52.7, -26.7, -26.7], "axis_of_b_in_HSE06": "0.46 0.71 -0.53", "quadrupole_coupling_eQVzz/h_MHz": {"HSE06": 2.23, "DD-PBE0": 2.25, "r²SCAN": 2.13, "PBEsol": 2.03}, "η_in_HSE06": 0.43}, {"nucleus": "¹⁷O", "count": 1, "place_Å": "1.36 -2.14 -1.71", "from_the_nearest_atom_with_the_most_spin_Å": 2.05, "neighbours": "4 Al at 1.86 to 1.98 Å and 1 H at 2.05 Å", "spin_on_each_atom": {"HSE06": 0.041, "DD-PBE0": 0.04, "r²SCAN": 0.042, "PBEsol": 0.044}, "spin_in_its_sphere_in_HSE06": {"s": 0.003, "p": 0.034}, "isotropic_a_MHz": {"HSE06": -28.7, "DD-PBE0": -29.6, "r²SCAN": -30.6, "PBEsol": -26.3}, "core's_part_of_a_in_HSE06_MHz": 5.61, "axial_b_MHz": {"HSE06": -7.67, "DD-PBE0": -7.65, "r²SCAN": -7.93, "PBEsol": -7.73}, "principal_values_in_HSE06_MHz": [-44.0, -21.0, -21.0], "axis_of_b_in_HSE06": "-0.44 0.75 0.50", "quadrupole_coupling_eQVzz/h_MHz": {"HSE06": 2.22, "DD-PBE0": 2.24, "r²SCAN": 2.14, "PBEsol": 2.03}, "η_in_HSE06": 0.54}, {"nucleus": "²⁷Al", "count": 1, "place_Å": "0.51 -0.85 1.39", "from_the_nearest_atom_with_the_most_spin_Å": 1.93, "neighbours": "5 O at 1.86 to 1.95 Å, 1 H at 1.93 Å and 1 F at 2.03 Å", "spin_on_each_atom": {"HSE06": 0.007, "DD-PBE0": 0.007, "r²SCAN": 0.006, "PBEsol": 0.012}, "spin_in_its_sphere_in_HSE06": {"s": -0.002, "p": 0.003, "d": 0.007}, "isotropic_a_MHz": {"HSE06": -20.6, "DD-PBE0": -22.1, "r²SCAN": -21.2, "PBEsol": -5.09}, "axial_b_MHz": {"HSE06": 3.9, "DD-PBE0": 3.9, "r²SCAN": 3.64, "PBEsol": 4.2}, "principal_values_in_HSE06_MHz": [-24.8, -24.1, -12.8], "axis_of_b_in_HSE06": "0.20 -0.28 0.94", "quadrupole_coupling_eQVzz/h_MHz": {"HSE06": 7.06, "DD-PBE0": 7.12, "r²SCAN": 6.8, "PBEsol": 6.73}, "η_in_HSE06": 0.13}], "agreement_between_methods": {"about": "Each is against HSE06. The overlap is 1 − Σ|s − s′|/Σ(|s| + |s′|) over all atoms, and is 1 where their spins are the same. The counts and the mean are over the shells above that have a principal value of 5 MHz or more in HSE06, and the mean is of the changes' sizes, in the principal value whose axis lies nearest to that of HSE06's largest.", "DD-PBE0": {"overlap_of_the_atoms'_spins": 0.99, "shells_with_the_same_sign_of_a": "8 of 8", "same_strongest_shell": true, "mean_change_in_the_largest_principal_value_percent": 2}, "r²SCAN": {"overlap_of_the_atoms'_spins": 0.99, "shells_with_the_same_sign_of_a": "8 of 8", "same_strongest_shell": true, "mean_change_in_the_largest_principal_value_percent": 4}, "PBEsol": {"overlap_of_the_atoms'_spins": 0.95, "shells_with_the_same_sign_of_a": "8 of 8", "same_strongest_shell": true, "mean_change_in_the_largest_principal_value_percent": 12}}, "host_crystal": {"space_group": "R-3c", "primitive_cell_Å": ["-4.7596 0.0000 0.0000", "2.3798 -4.1219 0.0000", "-2.3798 1.3740 4.3321"], "supercell_matrix": [[-2, -3, -1], [0, 2, -1], [3, 0, -1]], "nearest_image_Å": 12.7}, "run_times": ["a rough start in PBEsol or PBEsol+U, an HSE06 relaxation, and the couplings in HSE06 and then in the three other methods, in VASP (191 atoms): 2,188 s on 16 vCPUs (AMD EPYC)."]}